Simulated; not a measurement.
{"material": "amorphous In₄₂Zn₃₅Ga₂₃ oxide", "family": "amorphous oxide semiconductors", "design": {"base": "In", "second": "Zn", "second_percent": 35, "third": "Ga", "third_percent": 23, "fourth": null, "fourth_percent": 0}, "nominal_atomic_percent": {"Ga": 9.89, "In": 18.06, "O": 56.99, "Zn": 15.05}, "method": "One cell of this glass, which learned potentials quenched from the melt and DFT then relaxed. One cell's values scatter about the glass's. Springs kept the hot anions from pairing. So fast a quench leaves more disorder than a real glass has, and the composition may really crystallise or unmix. VASP then calculated the cells in r²SCAN+rVV10 at one k-point, without spin. A cell counts as relaxed if no force is over 0.15 eV/Å. A learned potential proposes how the ions follow a strain or a field, and directions in which it slides are pinned. That can leave one cell's modulus a fifth too high. The moduli are Voigt's averages, an upper bound. Neighbours are counted within 1.32 times the cation's usual distance to its three nearest anions, and their means are over the cations. The mean bond length averages each kind of bond's median. The formation energy is from the elements' crystals and molecules, whose runs had their own cutoff and k-meshes, with no correction. The electrons' responses are plain r²SCAN's. The spectrum is of independent electrons on a finer mesh, with the empty bands raised by HSE06's shift. Tauc's line is fitted where α is 30,000 to 200,000 per cm, and no gap is given where it ends well below the cells' lowest transitions. The index is at 633 nm, from ε∞ in a finite field, with that spectrum's dispersion.", "check_against_measurements": {"summary": "Against measurements on dense films and bulk glasses of oxides and oxynitrides, this method's mean error, and its root-mean-square error in a change, were: density 1% low and 5% (45 cases); Young's modulus 18% low and 21% (29 cases); index 1% high and 3% (34 cases); dielectric constant κ 3% low and 37% (76 cases); Tauc gap 13% low and 23% (31 cases, and 1 with no value). Over amorphous materials of all sorts, they were 1% high and 2% for 50 bond lengths, and 1% high and 13% for 53 coordination numbers. No formation energy or thermal conductivity was compared.", "properties": {"density": {"bar": "met", "least_change_taken_as_resolved": "12%"}, "Young's modulus": {"bar": "missed, with an error in a change of 21% (23% among films), against a bar of 11% and 64% for predicting no change", "least_change_taken_as_resolved": "26%"}, "refractive index": {"bar": "missed, with an error in a change of 4.1% among films, against a bar of 3.5% and 19% for predicting no change", "least_change_taken_as_resolved": "7%"}, "dielectric constant κ": {"bar": "missed, with an error in a change of 37% (45% among films), against a bar of 15% and 90% for predicting no change", "least_change_taken_as_resolved": "57%"}, "mean bond length": {"bar": "missed, with an error in a change of 2.7% among films, against a bar of 2% and 22% for predicting no change", "least_change_taken_as_resolved": "4%"}, "mean coordination number": {"bar": "missed, with an error in a change of 13% (15% among films), against a bar of 10% and 69% for predicting no change", "least_change_taken_as_resolved": "17%"}}}, "atoms_in_the_cell": {"Ga": 10, "In": 18, "O": 57, "Zn": 15}, "density_g_per_cm3": 6.126, "youngs_modulus_gpa": 99.65, "mean_coordination": 4.791, "mean_bond_length_angstrom": 2.047, "formation_energy_ev_per_atom": -1.753, "bulk_modulus_gpa": 88.082, "shear_modulus_gpa": 37.992, "failures": [], "structure_from_the_learned_potential": {"cubic_cell_side_angstrom": 10.845, "positions_angstrom": {"Ga": [[1.4, 0.837, 8.171], [0.447, 4.803, 4.418], [8.543, 8.225, 1.626], [1.449, 2.144, 0.545], [7.096, 4.796, 0.728], [1.187, 7.981, 1.834], [2.183, 9.335, 9.813], [5.114, 3.908, 3.062], [4.878, 7.293, 0.338], [9.051, 7.15, 4.408]], "In": [[4.201, 7.757, 7.321], [10.113, 9.238, 7.604], [6.838, 8.856, 6.354], [10.369, 4.763, 0.926], [8.353, 3.84, 3.997], [6.53, 3.104, 8.597], [9.303, 5.244, 7.132], [7.871, 1.701, 1.129], [7.538, 6.668, 9.258], [8.377, 10.673, 4.079], [9.607, 2.052, 9.433], [2.367, 10.752, 2.356], [6.145, 5.43, 5.9], [4.737, 2.323, 0.313], [4.098, 7.169, 3.812], [6.963, 9.858, 9.651], [10.195, 2.151, 6.52], [5.563, 9.773, 1.895]], "O": [[4.522, 3.137, 9.19], [9.579, 2.837, 0.489], [2.291, 9.164, 0.805], [8.636, 0.348, 10.484], [8.265, 2.229, 7.735], [10.274, 3.777, 8.242], [0.869, 9.379, 6.353], [0.578, 6.602, 0.279], [6.844, 3.138, 10.701], [4.51, 2.327, 3.703], [0.267, 9.354, 9.584], [2.268, 6.638, 2.608], [10.421, 0.566, 7.951], [6.855, 3.441, 5.427], [4.585, 5.611, 7.318], [5.302, 9.075, 10.737], [4.77, 5.221, 4.261], [6.76, 0.174, 5.361], [6.063, 5.978, 10.592], [4.099, 9.946, 3.377], [1.272, 9.146, 3.444], [10.007, 0.771, 4.961], [5.698, 7.478, 5.369], [4.41, 4.104, 1.393], [8.191, 8.286, 10.611], [2.179, 5.188, 8.225], [7.314, 4.997, 7.926], [8.571, 1.77, 3.084], [4.112, 1.366, 6.158], [7.645, 9.674, 2.387], [2.795, 10.807, 8.873], [1.618, 1.232, 3.899], [2.946, 7.206, 5.607], [3.482, 6.215, 10.633], [1.449, 3.943, 0.805], [1.499, 2.138, 6.861], [3.038, 1.291, 0.875], [2.056, 4.234, 4.977], [5.976, 0.841, 1.135], [8.181, 5.837, 5.368], [8.121, 9.819, 7.776], [1.001, 2.037, 9.608], [8.654, 5.532, 0.035], [10.357, 4.042, 2.979], [4.782, 9.669, 6.762], [8.69, 6.77, 2.677], [6.244, 7.991, 8.275], [10.791, 6.542, 4.857], [6.1, 0.784, 8.708], [9.955, 3.915, 5.499], [0.444, 0.839, 1.464], [2.668, 7.974, 8.724], [9.51, 7.119, 8.234], [8.701, 8.797, 5.171], [5.206, 7.632, 2.123], [10.316, 8.761, 1.403], [6.956, 4.14, 2.453]], "Zn": [[1.36, 3.559, 8.342], [4.393, 0.449, 7.876], [10.317, 10.391, 0.333], [2.813, 2.39, 4.99], [1.799, 6.472, 9.606], [7.375, 0.676, 7.153], [4.07, 5.006, 9.152], [10.121, 7.686, 10.191], [2.804, 5.207, 1.389], [5.708, 1.971, 5.155], [1.278, 7.951, 5.064], [10.643, 1.854, 3.087], [2.875, 5.32, 6.314], [4.379, 10.559, 5.117], [0.83, 10.595, 4.895]]}}, "structure_relaxed_by_dft": {"cubic_cell_side_angstrom": 10.807, "positions_angstrom": {"Ga": [[1.365, 0.743, 8.109], [0.48, 4.812, 4.382], [8.501, 8.173, 1.629], [1.437, 2.123, 0.525], [7.014, 4.787, 0.709], [1.165, 7.932, 1.859], [2.19, 9.29, 9.81], [5.086, 3.871, 3.047], [4.823, 7.28, 0.315], [9.048, 7.146, 4.417]], "In": [[4.174, 7.731, 7.327], [10.047, 9.202, 7.55], [6.799, 8.84, 6.328], [10.315, 4.763, 0.904], [8.338, 3.857, 3.976], [6.489, 3.125, 8.528], [9.31, 5.239, 7.096], [7.838, 1.721, 1.124], [7.507, 6.655, 9.212], [8.36, 10.649, 4.06], [9.566, 2.053, 9.385], [2.357, 10.704, 2.356], [6.134, 5.427, 5.873], [4.719, 2.281, 0.268], [4.098, 7.157, 3.802], [6.923, 9.862, 9.642], [10.163, 2.158, 6.482], [5.535, 9.728, 1.896]], "O": [[4.481, 3.127, 9.128], [9.549, 2.839, 0.478], [2.302, 9.099, 0.84], [8.594, 0.357, 10.45], [8.23, 2.257, 7.689], [10.276, 3.775, 8.205], [0.922, 9.409, 6.398], [0.544, 6.579, 0.279], [6.808, 3.125, 10.636], [4.508, 2.265, 3.666], [0.27, 9.347, 9.549], [2.226, 6.575, 2.65], [10.329, 0.554, 7.9], [6.845, 3.443, 5.403], [4.595, 5.593, 7.304], [5.238, 9.065, 10.682], [4.737, 5.19, 4.251], [6.736, 0.165, 5.337], [5.987, 5.947, 10.493], [4.069, 9.852, 3.38], [1.251, 9.112, 3.462], [9.985, 0.783, 4.923], [5.724, 7.461, 5.284], [4.41, 4.071, 1.357], [8.128, 8.268, 10.58], [2.179, 5.15, 8.187], [7.315, 4.993, 7.881], [8.524, 1.782, 3.077], [4.128, 1.381, 6.15], [7.603, 9.61, 2.418], [2.796, 10.763, 8.867], [1.634, 1.233, 3.873], [2.964, 7.181, 5.604], [3.419, 6.196, 10.62], [1.435, 3.926, 0.773], [1.5, 2.074, 6.816], [3.031, 1.264, 0.869], [2.069, 4.2, 4.96], [5.966, 0.806, 1.1], [8.161, 5.823, 5.349], [8.063, 9.792, 7.768], [0.991, 1.978, 9.55], [8.586, 5.537, 0.038], [10.335, 4.05, 2.948], [4.748, 9.631, 6.738], [8.725, 6.715, 2.68], [6.202, 7.957, 8.236], [10.775, 6.53, 4.924], [6.077, 0.815, 8.688], [9.941, 3.912, 5.459], [0.439, 0.824, 1.47], [2.634, 7.927, 8.7], [9.49, 7.117, 8.194], [8.725, 8.793, 5.201], [5.208, 7.582, 2.1], [10.269, 8.737, 1.414], [6.928, 4.132, 2.443]], "Zn": [[1.412, 3.491, 8.307], [4.371, 0.45, 7.863], [10.265, 10.366, 0.332], [2.811, 2.368, 4.99], [1.747, 6.415, 9.561], [7.351, 0.69, 7.131], [4.075, 5.014, 9.15], [10.071, 7.698, 10.157], [2.789, 5.163, 1.407], [5.714, 1.968, 5.135], [1.302, 7.953, 5.107], [10.612, 1.866, 3.078], [2.894, 5.283, 6.289], [4.354, 10.531, 5.097], [0.844, 10.577, 4.896]]}}, "run_times": ["melt and quench on the learned potential PET-MAD-S 1.6 (with VASP's single points, to correct its pressure), 6 runs (100 atoms): 2,581 to 5,296 s each on 16 vCPUs (AMD EPYC).", "r²SCAN+rVV10 relaxation in VASP, 6 runs (100 atoms): 1,031 to 6,927 s each on 16 vCPUs (AMD EPYC).", "r²SCAN response to a field in VASP, 4 runs (100 atoms): 1,995 to 4,057 s each on 16 vCPUs (AMD EPYC).", "r²SCAN+rVV10 force constants in VASP, 4 runs (100 atoms): 1,358 to 2,898 s each on 16 vCPUs (AMD EPYC).", "r²SCAN+rVV10 elastic constants in VASP, with no result: 3,016 s on 16 vCPUs (AMD EPYC).", "HSE06 levels in VASP, 4 runs (100 atoms): 222 to 283 s each on 16 vCPUs (AMD EPYC, Intel Xeon).", "r²SCAN optical spectrum in VASP, 4 runs (100 atoms): 1,193 to 3,000 s each on 16 vCPUs (AMD EPYC, Intel Xeon).", "r²SCAN+rVV10 elastic constants in VASP, 5 runs (100 atoms): 2,312 to 10,646 s each on 16 vCPUs (AMD EPYC, Intel Xeon)."]}